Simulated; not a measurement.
{"formula": "MoFeGe", "space_group": "F-43m", "property": "elastic stiffness", "method": {"name": "r²SCAN, from the stresses under strains of about 1% with the atoms relaxed, at 0 K", "program": "dft", "known_error": "In our tests of r²SCAN on semiconductors and insulators without moments, the bulk modulus was typically 6% from the measured one (167 crystals), and the shear modulus 4%, mostly too high (57). The strained cells have tetrahedra with Blöchl's correction."}, "notes": ["The constants are the independent ones, in Voigt's notation.", "The first three moduli are a polycrystal's, as Hill's means of Reuss's and Voigt's bounds, and they give the sound speeds and the Debye temperature. The hydrostatic bulk modulus is a single crystal's, in the limit of zero pressure. The minimum conductivity is Cahill's estimate of what vibrations alone would carry in the same solid fully disordered, at high temperature, and isn't the crystal's.", "An elastically stable crystal can still have unstable vibrations.", "The remaining notes are on the crystal's structure and ground state.", "r²SCAN puts the magnetic metals Cr, Fe and Co too low in energy beside many of their compounds, so one that has been made can seem unstable, most of all where that element is among its competing phases.", "In an intermetallic compound, boride, carbide or silicide of a transition metal, the gap in r²SCAN can be too wide as well as too narrow."], "values": {"bulk_modulus_GPa": 219, "shear_modulus_GPa": 106, "young_modulus_GPa": 275, "poisson_ratio": 0.29, "elastically_stable": true, "elastic_constants_GPa": {"C11": 368, "C12": 145, "C44": 103}, "density_g_per_cm3": 8.58, "hydrostatic_bulk_modulus_GPa": 219, "bulk_modulus_bounds_GPa": [219, 219], "shear_modulus_bounds_GPa": [106, 106], "universal_anisotropy_index": 0.01, "bulk_over_shear_modulus": 2.06, "young_moduli_along_x_y_z_GPa": [286, 286, 286], "linear_compressibilities_along_x_y_z_per_TPa": [1.52, 1.52, 1.52], "longitudinal_sound_speed_km_per_s": 6.49, "transverse_sound_speed_km_per_s": 3.52, "mean_sound_speed_km_per_s": 3.93, "debye_temperature_K": 480, "minimum_lattice_thermal_conductivity_W_per_m_K": 1.3}, "structure": {"cell": {"a": 5.581}, "sites": [["Mo", "4a", 0, 0, 0], ["Fe", "4c", 0.25, 0.25, 0.25], ["Ge", "4b", 0.5, 0.5, 0.5]], "relaxed_in": "r²SCAN", "starting_structure": "a calculated one from the Alexandria database"}, "ground_state": {"method": "r²SCAN", "program": "dft", "energy_above_hull_meV_per_atom": 70, "magnetic_order": "none"}, "run_times": {"this_property": ["r²SCAN relaxation in a fixed cell for the elastic constants, 2 runs (3 atoms, 19×19×19 k-mesh, 4 steps): 13 to 14 s each on 16 vCPUs (AMD EPYC)."]}}